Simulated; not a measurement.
{"formula": "Cd2SnO4", "space_group": "Pbam", "property": "relaxed structure and ground state", "method": {"name": "BEEF-vdW", "program": "VASP 6.6.1", "in_general": "The crystal is relaxed with density functional theory in VASP, a plane-wave PAW code, using BEEF-vdW, a nonlocal van der Waals functional that was trained on molecules, solids and surfaces, with spin. DFT starts from a learned potential's guess (PET-MAD or PET-OMat) where that lies near the starting structure, and from the starting structure too where the guess goes far. A few collinear magnetic orders are tried wherever a moment survives, and the relaxation keeps the starting symmetry unless such an order lowers it. All this is at 0 K, for perfectly ordered crystals, without zero-point energy, spin–orbit coupling or a Hubbard U. VASP gives the energies, forces and stresses, and our own optimiser moves the atoms and the cell, with the stress corrected for the finite cutoff."}, "structure": {"cell": {"a": 5.675, "b": 10.145, "c": 3.254}, "sites": [["Cd", "4g", 0.0589, 0.3236, 0], ["Sn", "2b", 0, 0, 0.5], ["O", "4g", 0.2347, 0.0396, 0], ["O", "4h", 0.1353, 0.8089, 0.5]], "relaxed_in": "BEEF-vdW", "starting_structure": "a measured one from the Crystallography Open Database", "before_relaxation": {"space_group": "Pbam", "cell": {"a": 5.546, "b": 9.888, "c": 3.193}, "sites": [["Cd", "4g", 0.058, 0.32, 0], ["Sn", "2b", 0, 0, 0.5], ["O", "4g", 0.21, 0.05, 0], ["O", "4h", 0.13, 0.81, 0.5]]}}, "values": {"volume_Å3_per_atom": 13.38, "density_g_per_cm3": 7.22, "formation_energy_eV_per_atom": -1.342, "band_gap_eV": 0.49, "least_direct_gap_eV": 0.51, "magnetic_order": "none"}, "measured": ["Measured at an unlisted temperature: a = 5.546 Å, b = 9.888 Å and c = 3.193 Å (Trömel, Zeitschrift für anorganische und allgemeine Chemie 371, 237, 1969; COD 1522049). The relaxed volume is 7.0% larger. In the measured cell, the relaxed fractional coordinates put every atom within 0.18 Å of its measured place."], "notes_on_the_results": {"notes": ["Relaxed Cd₂SnO₄: space group Pbam, 14 atoms in the primitive cell, 13.38 Å³ per atom, 7.22 g/cm³", "Neighbours: Cd has 6 O (1 at 2.30, 4 at 2.38 and 1 at 2.48 Å) [CdO₆ trigonal prism]. Sn has 6 O (2 at 2.09 and 4 at 2.14 Å) [SnO₆ octahedron, angles 81 to 99°]. O1 has 2 Sn at 2.14 Å and 2 Cd at 2.30 and 2.48 Å. O2 has 1 Sn at 2.09 Å and 4 Cd at 2.38 Å. The shortest Cd–Cd distance is 3.21 Å, Sn–Sn 3.25 Å and Cd–Sn 3.48 Å.", "DFT ends in this structure both from the starting structure and from a learned potential's guess.", "Formation energy: −1.342 eV per atom, from hcp Cd (space group P6_3/mmc), grey Sn (space group Fd-3m) and O₂ molecules.", "Magnetism: no moments survive from a start with parallel spins.", "Band gap (BEEF-vdW): 0.49 eV, indirect, from the zone-boundary point k = (0, 0, 0.5) to Γ. The least direct gap is 0.51 eV, at Γ. Here k is in the reciprocal axes of the conventional cell."]}, "run_times": {"this_calculation": ["VASP, BEEF-vdW single point, 5 runs (14 atoms): from 59 s (24 k-points, spin-polarised, light settings) to 2.8 min (128 k-points) on 16 vCPUs, summing to 9.5 min.", "The learned potential PET-OMat, finite-difference Hessian to precondition DFT's relaxation, 2 runs (14 atoms): 9 to 10 s each on 4 vCPUs (AMD EPYC).", "VASP, BEEF-vdW relaxation, 2 runs (14 atoms): 2.0 min (60 k-points, 3 steps) and 5.3 min (24 k-points, 6 steps) on 16 vCPUs.", "VASP, BEEF-vdW single point with band energies (14 atoms, 112 k-points, bands at 165 k-points): 8.3 min on 16 vCPUs (AMD EPYC).", "Together these used 6.7 vCPU-hours."]}}